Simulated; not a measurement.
{"formula": "AcUPO2", "space_group": "Cmcm", "property": "altermagnetism and spin splitting", "method": {"name": "r²SCAN", "program": "dft", "known_error": "Its classing of a given order agreed with a second analysis for all 137 antiferromagnets in our tests, so it is as sure as the calculated order and structure."}, "notes": ["In the calculated order, spins are opposed in all of the U–U pairs at 3.88 Å and in none at 4.03 Å. The real crystal's pattern can be another.", "The values leave out spin–orbit coupling.", "The remaining notes are on the crystal's structure and ground state.", "A partly filled 5f shell has several states in r²SCAN, and a calculation can end in one that is up to 0.1 eV per atom above the lowest, with another gap and another ranking of the magnetic orders.", "The moments on uranium are the spins alone, without the orbital moment, which opposes the spin and is usually as large or larger. The real moments on uranium, and their order, may be quite different, or they may vanish.", "r²SCAN puts the filled 5f levels of uranium too high and the empty ones too low, so the real gap may be much wider than r²SCAN's, as it was by 1.5 to 2 eV in our tests of three dioxides.", "The ground state's two gaps alone don't show whether spin–orbit coupling has inverted the bands.", "r²SCAN can choose the wrong magnetic order, or give one to a crystal that really has none."], "caution": "Some of these results are doubtful; see the notes after them.", "values": {"is_altermagnet": false, "largest_spin_moment_within_a_sphere_μB": 1.35, "best_other_order_less_best_altermagnet_meV_per_magnetic_atom": -0.2}, "structure": {"cell": {"a": 4.033, "b": 12.326, "c": 7.77}, "sites": [["Ac", "4c", 0, 0.268, 0.25], ["U", "4a", 0, 0, 0], ["P", "4c", 0, 0.5396, 0.25], ["O", "8f", 0, 0.1651, 0.5579]], "relaxed_in": "r²SCAN", "starting_structure": "a calculated one from the Alexandria database"}, "ground_state": {"method": "r²SCAN", "program": "dft", "energy_above_hull_meV_per_atom": 0, "magnetic_order": "antiferromagnetic"}, "notes_on_the_results": {"notes": ["It isn't an altermagnet, since a translation takes one spin's atoms to the other's, which makes the two spins' bands the same at every k-point. Of the orders that were searched, the best altermagnet lies within 1 meV per U of it, which is too close to rank. That compares the best order of each sort on the structure and k-points of the search's rougher runs, and so leaves out what each gains by relaxing."]}}